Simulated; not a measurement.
{"formula": "TiPd2Cu", "space_group": "Pmmn", "property": "relaxed structure and formation energy", "method": {"name": "r²SCAN", "program": "dft", "known_error": "On alloys and other crystals with few anions or none in our tests, it missed measured formation enthalpies by 0.05 eV per atom and volumes by 1.5% on average. Its competing phases and elements may have used any of our builds. Put on one zero, their energies agreed within 0.13 meV per atom in nine of ten, but about one magnetic run in fifty ended in another state."}, "notes": ["A learned potential took the relaxation's first steps, and DFT finished it. No distortion of lower symmetry was looked for, except any that an order of spins or orbitals brings, so the crystal may be unstable against one.", "The hull is built from a list of measured and predicted phases of these elements, in the same method. Most of those were relaxed by a learned potential and then loosely by DFT, which in a few left the potential's cell as it was.", "In our tests the cohesive energies of 22 transition metals missed by 0.4 eV per atom on average, and a compound carries its elements' errors in proportion.", "The states at the Fermi level are averaged over about 0.1 eV.", "The formation energy is relative to ω-Ti (lower in r²SCAN than its usual form), fcc Pd (ferromagnetic in r²SCAN, unlike the real metal; the moments lower that metal by about 10 meV per Pd atom) and fcc Cu."], "values": {"formation_energy_eV_per_atom": -0.517, "energy_above_hull_meV_per_atom": 15, "cohesive_energy_eV_per_atom": 4.71, "band_gap_eV": 0.0, "states_at_fermi_level_per_eV_per_atom": 0.49, "unenhanced_sommerfeld_coefficient_mJ_per_K2_per_mol_of_atoms": 1.15, "density_g_per_cm3": 9.54, "volume_Å3_per_atom": 14.11, "magnetic_order": "none", "dimensions_of_bonding": 3, "is_polar": false, "nearest_neighbours_Å": {"Ti–Pd": 2.62, "Pd–Cu": 2.68}, "neighbours": {"Ti": "8 Pd (2 at 2.62, 4 at 2.71 and 2 at 2.78 Å) and 4 Cu at 2.73 Å [anticuboctahedron]", "Pd": "4 Ti (1 at 2.62, 2 at 2.71 and 1 at 2.78 Å), 4 Cu (2 at 2.68, 1 at 2.69 and 1 at 2.70 Å) and 4 Pd (2 at 2.73 and 2 at 2.79 Å) [anticuboctahedron]", "Cu": "8 Pd (4 at 2.68, 2 at 2.69 and 2 at 2.70 Å) and 4 Ti at 2.73 Å [anticuboctahedron]"}, "shortest_distances_of_other_pairs_Å": {"Ti–Ti": 3.83, "Cu–Cu": 3.9}, "lowest_mixture_of_other_formulas": [{"formula": "Ti2Pd3Cu", "space_group": "P4mm", "share_of_atoms": 0.5, "formation_energy_eV_per_atom": -0.566, "structure_is_by_analogy": true}, {"formula": "TiPd3", "space_group": "P6_3/mmc", "share_of_atoms": 0.333, "formation_energy_eV_per_atom": -0.658, "structure_is_from": "the Materials Project"}, {"formula": "Cu", "share_of_atoms": 0.167}], "energy_above_that_mixture_meV_per_atom": -15}, "structure": {"origin_choice": 2, "cell": {"a": 4.44, "b": 5.463, "c": 4.654}, "sites": [["Ti", "2a", 0.25, 0.25, 0.1619], ["Pd", "4e", 0.25, -0.0001, 0.6823], ["Cu", "2b", 0.25, 0.75, 0.1812]], "relaxed_in": "r²SCAN", "before_relaxation": {"source": "a calculated one from the Alexandria database", "space_group": "Pmmn", "origin_choice": 2, "cell": {"a": 4.473, "b": 5.52, "c": 4.711}, "sites": [["Ti", "2a", 0.25, 0.25, 0.1627], ["Pd", "4e", 0.25, 0, 0.6822], ["Cu", "2b", 0.25, 0.75, 0.1796]]}}, "notes_on_the_results": {"notes": ["The crystal lies 15 meV per atom above another structure of this formula, one from Alexandria in space group I4/mmm. That structure has a formation energy of −0.532 eV per atom and 14.1 Å³ per atom, and is listed with 4 atoms in its primitive cell. On its own mesh of k-points, that structure's gap is zero in r²SCAN.", "The relaxed crystal is itself among the listed phases, one built by analogy.", "No lower state came from starting with parallel or opposed spins."]}, "run_times": {"relaxation_and_ground_state": ["The learned potential PET-MAD, first guess at the structure, which DFT may not use (8 atoms): 10 s on 4 vCPUs (AMD EPYC).", "r²SCAN single point, 9 runs (8 atoms): from 9 s (96 k-points, spin-polarised) to 33 s (784 k-points) on 4 vCPUs (AMD EPYC), summing to 2.6 min.", "r²SCAN single point, 4 runs (16 atoms, spin-polarised, light settings): from 10 s (150 k-points) to 13 s (144 k-points) on 16 vCPUs (AMD EPYC), summing to 46 s.", "r²SCAN relaxation (8 atoms, 336 k-points, 5 steps): 9 s on 16 vCPUs (AMD EPYC).", "r²SCAN single point with band energies (8 atoms, 360 k-points, bands at 330 k-points): 10 s on 16 vCPUs (AMD EPYC).", "Together these used 29 vCPU-minutes."]}}